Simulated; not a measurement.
{"formula": "NiPdO3", "space_group": "Imm2", "property": "electric field gradients and quadrupole couplings", "method": {"name": "r²SCAN+U (U = 2.4 eV on Ni)", "program": "our DFT code", "known_error": "In our tests on 74 crystals, none a known magnet or with a U, 83 quadrupole couplings lay typically 10% from the measured ones, but small ones can be far off, and in four salts with nearly degenerate d orbitals Fe's Mössbauer splittings were mostly 1.6 to 3 times too large."}, "notes": ["The gradients are for atoms at rest. Vzz is the tensor's principal value of largest size. A coupling is the size of eQVzz/h, for the isotope's tabulated quadrupole moment Q (Stone, IAEA, INDC(NDS)-0833, 2021). A site's number counts its element's sites in the structure's order.", "The gradient at Ni is less sure than the known error says. In our repeats of gradients over 0.3 × 10²¹ V/m² that passed our other checks, our DFT code's and VASP's sizes differed by over a quarter at 17 of 48 sites of Ni and 12 of 44 of Ir, against 4% of all others.", "The gradients are those of the magnetic state, whose order, uneven filling of the orbitals or slight distortion can give a site a gradient or an asymmetry that the structure's symmetry forbids. Where it makes a site's atoms differ, the largest is given. An NQR line leaves out the hyperfine field of that order, which would split it.", "The remaining notes are on the crystal's structure and ground state.", "r²SCAN+U can choose the wrong magnetic order, or give one to a crystal that really has none."], "caution": "Some of these results are doubtful; see the notes after them.", "structure": {"cell": {"a": 2.988, "b": 3.971, "c": 9.248}, "sites": [["Ni", "2a", 0, 0, 0], ["Pd", "2a", 0, 0, 0.309], ["O", "2b", 0, 0.5, 0.3548], ["O", "2b", 0, 0.5, 0.6619], ["O", "2b", 0, 0.5, 0.9554]], "relaxed_in": "r²SCAN+U (U = 2.4 eV on Ni)", "starting_structure": "a calculated one from the Alexandria database"}, "values": {"sites": {"Ni": {"Vzz_1e21_V_per_m2": -2.21, "asymmetry": 0.33, "isotope": "61Ni", "quadrupole_coupling_size_MHz": 8.66, "highest_NQR_line_MHz": 4.41}, "Pd": {"Vzz_1e21_V_per_m2": null}, "O1": {"Vzz_1e21_V_per_m2": 13.3, "asymmetry": 0.49, "Vzz_axis": "along b", "isotope": "17O", "quadrupole_coupling_size_MHz": 8.23, "highest_NQR_line_MHz": 2.37}, "O2": {"Vzz_1e21_V_per_m2": -17.5, "asymmetry": 0.16, "Vzz_axis": "along b", "isotope": "17O", "quadrupole_coupling_size_MHz": 10.8, "highest_NQR_line_MHz": 3.23}, "O3": {"Vzz_1e21_V_per_m2": -7.53, "asymmetry": 0.33, "Vzz_axis": "along b (towards a neighbouring Ni)", "isotope": "17O", "quadrupole_coupling_size_MHz": 4.66, "highest_NQR_line_MHz": 1.37}}}, "ground_state": {"method": "r²SCAN+U", "program": "our DFT code", "energy_above_hull_meV_per_atom": 123, "magnetic_order": "antiferromagnetic"}, "notes_on_the_results": {"notes": ["In 10²¹ V/m², Vzz comes out as +1.59 (asymmetry 0.21) at Pd. That isn't given as a value, since it's what is left of large parts that cancel, on which our codes have disagreed.", "By Löwdin's projections, O1's p orbital along the axis of Vzz holds 1.44 electrons, and the two across it 1.76 each on average; O2's p orbital along the axis of Vzz holds 1.94 electrons, and the two across it 1.54 each on average; O3's p orbital along the axis of Vzz holds 1.79 electrons, and the two across it 1.57 each on average. These counts move charge from anions to cations, so they compare only between sites with like neighbours, and to about 0.03 electron. In our tests such counts followed large changes of a gradient, but not always those of about 10%.", "At Ni, a coarser mesh of k-points may change the gradient by up to a quarter, or by 0.04 × 10²¹ V/m² where it is small.", "The remaining notes are on the crystal's structure and ground state.", "The crystal lies 123 meV per atom above another structure of this formula, one built by analogy with a form of NiVO₃, in space group R-3.", "The electrons with a U may settle in several states, and this is the lowest that a search found in this cell.", "The crystal comes out as a metal with its U, which suits insulators: a U favours moments, and an order of charges or orbitals that would open a gap can be missed."]}, "run_times": {"this_property": ["Our DFT code, r²SCAN+U single point with electric field gradients, 2 runs (10 atoms, spin-polarised): 73 s (13×13×13 k-mesh) and 2.1 min (4,320 k-points) on 16 vCPUs (AMD EPYC).", "Our DFT code, r²SCAN+U single point (10 atoms, 1,000 k-points, spin-polarised): 56 s on 16 vCPUs (AMD EPYC).", "Together these used 67 vCPU-minutes."]}}